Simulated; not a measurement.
{"reaction": "Ga(EtCp) → Ga + EtCp", "what": "Loss of EtCp from (ethylcyclopentadienyl)gallium as a radical, in the gas", "ligands": {"EtCp": "ethylcyclopentadienyl"}, "about": "Each species is calculated as one uncharged molecule in vacuum, in its lowest form found, whatever its form in a real solid, liquid or vapour. Molecules are chosen to fill series, and some have never been made.", "series": ["Loss of EtCp from M(EtCp) as a radical, in the gas", "Loss of X from GaX as a radical, in the gas"], "method": {"program": "The DFT code, in Gaussian basis sets, with all electrons and scalar relativity (X2C).", "structures": "Shapes, conformers and spins were searched with the learned potential OrbMol-v2. The lowest few of each spin were then relaxed in PBE0-D3(BJ), which also gave the harmonic vibrations. That used x2c-TZVPPall on C and H, and the energies' basis on other atoms.", "energies": "Single points on those structures, each with a search for lower electronic states, in x2c-TZVPPall (quadruple zeta from K on) with added diffuse functions, and with no counterpoise correction. Open shells are unrestricted, and so is a singlet where that lowers it. Each species has the spin that is lowest in ωB97M-V, which is the main method. ωB97M(2) is a double hybrid.", "CCSD(T)": "On restricted Hartree–Fock orbitals, in x2c-TZVPPall, plus MP2's change on going to x2c-QZVPPall with added diffuse functions. Hf to Hg instead have cc-pwCVTZ-PP and cc-pwCVQZ-PP, with core potentials. The valence is correlated, with any shells just under it, and the rest is frozen. It isn't extrapolated to a complete basis.", "thermal_terms": "An ideal gas at 1 bar, of rigid rotors with PBE0-D3(BJ)'s unscaled harmonic vibrations. The entropy of modes under about 100 cm⁻¹ is damped by Grimme's formula. Only one conformer counts, so entropies and free energies of floppy molecules are rough. All the methods share these terms, and the spin–orbit shift.", "charges_and_bond_orders": "Intrinsic charges and spin populations come from the DFT code's own form of intrinsic atomic orbitals, and bond orders are Wiberg–Mayer indices in similar orbitals.", "spin_orbit_coupling": "Only degenerate radicals' first-order lowering is counted, from their PBE0 orbitals, or for a free atom from the DFT code's built-in PBE atom."}, "check_against_measurements": "This reaction counts as unchecked, as the check had too few cases like it. On 36 measured main-group bond enthalpies (nearly all to H, halogens or alkyls, and none of them to Ga or In), ωB97M-V is off by a mean of 10 kJ/mol (3.1%), and passes the marks that were set beforehand.", "check_of_the_search": "Of 139 random reactions that were searched again, with 2.5 times the effort and other random starts, 0 of 263 species and 2 of 32 saddles came out over 4 kJ/mol lower. The largest fall in a barrier was 41 kJ/mol (13%). The reaction enthalpies moved by a mean of 0.1 kJ/mol (0.04%). That leaves out 1 whose repeat hadn't ended.", "products_less_reactants": {"enthalpy_at_298_K_kJ_per_mol": {"ωB97M-V": 338.6, "PBE0-D3(BJ)": 336.2, "r²SCAN-D4": 334.4, "ωB97M(2)": 354.9, "CCSD(T)": 347.6}, "agreement": "The 5 values agree on its sign. They span 20 kJ/mol, or 6% of ωB97M-V's.", "its_parts_kJ_per_mol": {"ωB97M-V electronic energy": 352.6, "spin–orbit shift": -7.1, "PBE0-D3(BJ) zero-point energy": -9.9, "heating to 298 K": 3.0}, "PBE0-D3(BJ)_entropy_at_298_K_J_per_mol_K": 137, "ωB97M-V_Gibbs_energy_at_1_bar_kJ_per_mol": {"298 K": 298, "500 K": 269, "700 K": 240}, "D3(BJ)_dispersion's_part_of_PBE0's_value_kJ_per_mol": 5.8}, "the_broken_bond_in_PBE0-D3(BJ)": {"ligand": "EtCp", "binds": "by 5 of its 5 possible donor atoms", "distances_Å": {"Ga–C": [2.406, 2.406, 2.409, 2.409, 2.426]}, "sum_of_those_bonds'_orders": 1.29, "ligand's_intrinsic_charge_e": -0.26, "ligand's_Bader_charge_e": -0.49, "electronic_energy_to_part_the_unrelaxed_fragments_kJ_per_mol": 369, "their_relaxation_afterwards_kJ_per_mol": {"the rest": 0, "the ligand": -20}}, "ceilings_on_the_rate": {"method": "A rough ceiling, as no path was searched: the equilibrium constant, times the rate at which the two products would rejoin if every collision of hard spheres 5 Å across did so, and at most kT/h. A barrier to rejoining, a change of spin or the need to line up makes the real rate lower, perhaps by powers of ten. It's the forward rate alone, in the high-pressure limit, so a small molecule at a reactor's pressure can be far slower, and a surface far faster. The rates aren't checked against measurements, and an error of 10 kJ/mol changes one 8-fold at 300 °C. The methods share their entropies, whose error can be tenfold too, and isn't in the spread.", "200 °C": {"log10_of_the_rate_per_s": {"ωB97M-V": -20.4, "PBE0-D3(BJ)": -20.1, "r²SCAN-D4": -19.9, "ωB97M(2)": -22.1, "CCSD(T)": -21.3}, "spread_across_methods_in_powers_of_ten": 2.3, "in_ωB97M-V": {"set_by": "the products' parting", "ΔH_kJ_per_mol": 340, "log10_of_the_prefactor_of_exp(−ΔH/RT)_per_s": 17.2}}, "300 °C": {"log10_of_the_rate_per_s": {"ωB97M-V": -13.8, "PBE0-D3(BJ)": -13.6, "r²SCAN-D4": -13.4, "ωB97M(2)": -15.3, "CCSD(T)": -14.6}, "spread_across_methods_in_powers_of_ten": 1.9, "in_ωB97M-V": {"set_by": "the products' parting", "ΔH_kJ_per_mol": 341, "log10_of_the_prefactor_of_exp(−ΔH/RT)_per_s": 17.2}}, "400 °C": {"log10_of_the_rate_per_s": {"ωB97M-V": -9.2, "PBE0-D3(BJ)": -9.0, "r²SCAN-D4": -8.9, "ωB97M(2)": -10.5, "CCSD(T)": -9.9}, "spread_across_methods_in_powers_of_ten": 1.6, "in_ωB97M-V": {"set_by": "the products' parting", "ΔH_kJ_per_mol": 341, "log10_of_the_prefactor_of_exp(−ΔH/RT)_per_s": 17.3}}}, "species": [{"species": "Ga(EtCp)", "name": "(ethylcyclopentadienyl)gallium", "formula": "C7H9Ga", "spin": "singlet", "spins_tried": ["singlet", "triplet"], "starts_relaxed": {"by the learned potential": 38, "by DFT, until clearly higher": 3}, "in_PBE0-D3(BJ)": {"bonds_to_the_centre": [{"ligand": "EtCp", "count": 1, "binds": "by 5 of its 5 possible donor atoms", "distances_Å": {"Ga–C": [2.406, 2.406, 2.409, 2.409, 2.426]}, "sum_of_those_bonds'_orders": 1.29, "ligand's_intrinsic_charge_e": -0.26}], "centre's_charge_e": {"intrinsic": 0.26, "Bader": 0.49}, "dipole_moment_D": 0.36, "highest_filled_level_eV": -6.62, "orbital_gap_eV": 6.3, "zero_point_energy_kJ_per_mol": 366.7, "entropy_at_298_K_J_per_mol_K": 377, "strongest_harmonic_infrared_bands_[cm⁻¹,km/mol]": [[261, 34], [805, 118], [861, 38], [3048, 52], [3126, 62]], "atoms_Å": "Ga 0.000 0.000 0.000; C -1.093 2.142 0.141; C -2.122 1.171 0.098; C -3.158 0.930 1.148; C -4.389 1.810 0.956; C -2.041 0.536 -1.163; C -0.978 1.116 -1.894; C -0.391 2.111 -1.086; H -0.887 2.799 0.974; H -3.457 -0.121 1.133; H -2.729 1.116 2.136; H -4.853 1.623 -0.014; H -4.121 2.867 0.995; H -5.134 1.620 1.732; H -2.689 -0.257 -1.508; H -0.665 0.837 -2.889; H 0.452 2.730 -1.351"}}, {"species": "Ga", "name": "gallium atom", "formula": "Ga", "spin": "doublet", "⟨S²⟩_in_ωB97M-V": 0.753, "spins_tried": ["doublet", "quartet"], "in_PBE0-D3(BJ)": {"centre's_intrinsic_spin_population": 1.0, "dipole_moment_D": 0.0, "highest_filled_level_eV": -3.76, "orbital_gap_eV": 1.87, "zero_point_energy_kJ_per_mol": 0.0, "entropy_at_298_K_J_per_mol_K": 169, "atoms_Å": "Ga 0.000 0.000 0.000"}}, {"species": "EtCp", "name": "ethylcyclopentadienyl radical", "formula": "C7H9", "smiles": "CCC1=CC=C[CH]1", "spin": "doublet", "⟨S²⟩_in_ωB97M-V": 0.765}], "run_times": ["search over shapes, conformers and spins, with the learned potential OrbMol-v2, 2 runs (16 to 17 atoms): 31 to 106 s each on 4 vCPUs (AMD EPYC, Intel Xeon).", "PBE0-D3(BJ) relaxations and vibrations, in the DFT code, 2 runs (16 to 17 atoms): 40 to 255 s each on 8 vCPUs (AMD EPYC).", "single points in four functionals, with PBE0's charges and bond orders, in the DFT code, 2 runs (16 to 17 atoms): 56 to 98 s each on 8 vCPUs (AMD EPYC).", "PBE0-D3(BJ) relaxations and vibrations, in the DFT code (1 atoms): 8 s on 4 vCPUs (AMD EPYC).", "single points in four functionals, with PBE0's charges and bond orders, in the DFT code (1 atoms): 12 s on 4 vCPUs (AMD EPYC).", "CCSD(T) in a triple-zeta basis, and MP2 in a quadruple-zeta one, in the DFT code, 2 runs (16 to 17 atoms): 250 to 399 s each on 16 vCPUs (AMD EPYC).", "CCSD(T) in a triple-zeta basis, and MP2 in a quadruple-zeta one, in the DFT code (1 atoms): 7 s on 4 vCPUs (AMD EPYC).", "PBE0-D3(BJ) single points of the two unrelaxed fragments, in the DFT code (16 atoms): 21 s on 4 vCPUs (AMD EPYC)."]}